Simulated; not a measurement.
{"formula": "Ti8VGe2", "space_group": "C2/m", "property": "electric field gradients and quadrupole couplings", "method": {"name": "r²SCAN", "program": "dft", "known_error": "In our tests on 74 crystals, none a known magnet or with a U, 83 quadrupole couplings lay typically 10% from the measured ones, but small ones can be far off, and in four salts with nearly degenerate d orbitals Fe's Mössbauer splittings were mostly 1.6 to 3 times too large."}, "notes": ["The gradients are for atoms at rest. Vzz is the tensor's principal value of largest size. A coupling is the size of eQVzz/h, for the isotope's tabulated quadrupole moment Q (Stone, IAEA, INDC(NDS)-0833, 2021). A site's number counts its element's sites in the structure's order.", "The gradients are those of the magnetic state, whose order, uneven filling of the orbitals or slight distortion can give a site a gradient or an asymmetry that the structure's symmetry forbids. Where it makes a site's atoms differ, the largest is given. An NQR line leaves out the hyperfine field of that order, which would split it.", "The remaining notes are on the crystal's structure and ground state.", "A non-collinear magnetic order, of which none was calculated, may be lower.", "r²SCAN can give a metal moments that are too large, or that the real one lacks, and can choose the wrong order."], "caution": "Some of these results are doubtful; see the notes after them.", "structure": {"cell": {"a": 15.315, "b": 3.781, "c": 6.948, "beta": 114.18}, "sites": [["Ti", "4i", 0.0825, 0, 0.4596], ["Ti", "4i", 0.1759, 0, 0.9268], ["Ti", "4i", 0.3333, 0, 0.7421], ["Ti", "4i", 0.4602, 0, 0.2163], ["V", "2a", 0, 0, 0], ["Ge", "4i", 0.3013, 0, 0.3272]], "relaxed_in": "r²SCAN", "starting_structure": "a calculated one from the Alexandria database"}, "values": {"sites": {"Ti1": {"Vzz_1e21_V_per_m2": -3.41, "asymmetry": 0.15, "isotope": "49Ti", "quadrupole_coupling_size_MHz": 20.3, "highest_NQR_line_MHz": 4.35}, "Ti2": {"Vzz_1e21_V_per_m2": -1.28, "asymmetry": 0.68, "isotope": "49Ti", "quadrupole_coupling_size_MHz": 7.63, "highest_NQR_line_MHz": 1.56}, "Ti3": {"Vzz_1e21_V_per_m2": -2.9, "asymmetry": 0.42, "isotope": "49Ti", "quadrupole_coupling_size_MHz": 17.3, "highest_NQR_line_MHz": 3.65}, "Ti4": {"Vzz_1e21_V_per_m2": 1.64, "asymmetry": 0.97, "isotope": "49Ti", "quadrupole_coupling_size_MHz": 9.81, "highest_NQR_line_MHz": 1.89}, "V": {"Vzz_1e21_V_per_m2": 3.93, "asymmetry": 0.18, "Vzz_axis": "at 44° to its shortest bond (to Ti)", "isotope": "51V", "quadrupole_coupling_size_MHz": 4.94, "highest_NQR_line_MHz": 1.05}, "Ge": {"Vzz_1e21_V_per_m2": 4.47, "asymmetry": 0.31, "isotope": "73Ge", "quadrupole_coupling_size_MHz": 21.2, "highest_NQR_line_MHz": 3.51}}}, "ground_state": {"method": "r²SCAN", "program": "dft", "energy_above_hull_meV_per_atom": 97, "magnetic_order": "antiferromagnetic"}, "notes_on_the_results": {"notes": ["By Löwdin's projections, V's d orbitals hold 3.91 electrons, and dxy + dx²−y² − (dxz + dyz)/2 − dz² is +0.09, with z along the axis of Vzz. These counts move charge from anions to cations, so they compare only between sites with like neighbours, and to about 0.03 electron. A positive imbalance makes Vzz more positive, but uneven p orbitals, which aren't counted, often outweigh it.", "At Ti1, Ti2, Ti3, Ti4 and Ge, a coarser mesh of k-points may change the gradient by up to a quarter, or by 0.04 × 10²¹ V/m² where it is small.", "Where the asymmetry is near 1, Vzz's sign and axis say little.", "The remaining notes are on the crystal's structure and ground state.", "In its magnetic order, a distortion strains the crystal by up to 0.5% and shifts atoms by up to 0.05 Å, which is averaged out in the structure that is given."]}, "run_times": {"this_property": ["r²SCAN single point with electric field gradients, 2 runs (22 atoms, spin-polarised): 2.1 min (294 k-points) and 6.5 min (576 k-points) on 16 vCPUs (AMD EPYC).", "r²SCAN single point (22 atoms, 256 k-points, spin-polarised): 3.9 min on 16 vCPUs (AMD EPYC).", "Together these used 3.4 vCPU-hours."]}}